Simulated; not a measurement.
{"formula": "Zn4MnSe4S", "space_group": "Imm2", "property": "magnetocrystalline anisotropy and orbital moments", "method": {"name": "r²SCAN with spin–orbit coupling, in the projected form, by second variation", "program": "dft", "known_error": "On insulators with first-row d³ or high-spin d⁵ ions in our tests, it missed the measured anisotropy by up to 0.35 meV per magnetic atom. On eight of those in the DFT code, second variation missed by up to 0.13 meV, which was half of that crystal's measured value, and gave the wrong sign for one with a tiny anisotropy. r²SCAN has no unique form for spins that can tilt. On 60 random magnets with small cells, in the DFT code but with older PAW data and coarser k-meshes, the spin–orbit part in its multicollinear form, which we trust less, differed from the projected form's by a median of 21%, and had the other sign for 6. In the projected form, second variation came within 10% of self-consistent runs for 56 of the 58 of those that had both."}, "notes": ["In the calculated order, spins are opposed in all of the Mn–Mn pairs at 3.99 Å and in none at 5.66 Å. The real crystal's pattern can be another.", "The anisotropy is for 0 K, and includes the dipolar energy. We haven't tested the orbital moments against measurements.", "The remaining notes are on the crystal's structure and ground state.", "r²SCAN can choose the wrong magnetic order, or give one to a crystal that really has none."], "caution": "The crystal's structure or ground state is in some doubt; see the notes after the results.", "values": {"anisotropy_constant_MJ_per_m3": 0.012, "anisotropy_energy_meV_per_magnetic_atom": 0.017, "easy_axis": "a", "hard_axis": "b", "direction_is_clear_of_the_known_error": false, "orbital_moments_μB": {"spins along a": {"Mn": 0.011}, "spins along c": {"Mn": 0.008}}}, "structure": {"cell": {"a": 3.992, "b": 19.918, "c": 5.66}, "sites": [["Zn", "4d", 0, 0.2011, 0], ["Zn", "4d", 0, 0.4024, 0.0028], ["Mn", "2a", 0, 0, 0.0317], ["Se", "4d", 0, 0.1, 0.7536], ["Se", "4d", 0, 0.3017, 0.7516], ["S", "2b", 0, 0.5, 0.7696]], "relaxed_in": "r²SCAN", "starting_structure": "a calculated one, made by putting other elements into a structure from the Materials Project or the Crystallography Open Database and relaxing it with the learned potential PET-OMat"}, "ground_state": {"method": "r²SCAN", "program": "dft", "energy_above_hull_meV_per_atom": 13, "magnetic_order": "antiferromagnetic"}, "notes_on_the_results": {"notes": ["Spin–orbit coupling is added to the collinear state by second variation. In r²SCAN the spin moments within atomic spheres are Mn ±4.19 μB. Without spin–orbit coupling, and on a rough k-mesh, the gap is about 2.1 eV.", "The easiest direction comes out as a. Spins along c cost 0.0167 meV per magnetic atom more, and along b, the hardest, 0.0383. The barrier between the first two is K = 0.0119 MJ/m³, to within about 0.0001 from the k-points and their smearing. K is less than semilocal functionals usually miss by in an insulator, so which direction is easier isn't settled. The order has less symmetry than the crystal, and this is for the domain whose spins are reversed by the shortest step along [1 −1 1] and kept by that along [111].", "In meV per magnetic atom, the energy along c less that along a is made of +0.077 from spin–orbit coupling in second variation and −0.060 from the dipolar fields between the atoms (without a sample's shape). Half the change in each element's spin–orbit energy is Zn +0.000, Mn +0.041, Se +0.046, S −0.010. That splits what two elements cause together equally between them, and would add up to the first part if second order were exact.", "Orbital moments are means over a site's atoms, projected on orthogonalised (Löwdin) atomic orbitals, in second variation, and positive where parallel to the atom's spin.", "The dipolar part is summed over the spin density of the run without spin–orbit coupling. It leaves out each atom's field on itself, taking an atom to be all the points that lie nearest to it.", "In its projected form, r²SCAN sees the spin density only along the direction that is being tested, so a tilt of the spins away from that direction has no exchange field.", "The finest k-mesh has 240 points, with a smearing of 0.05 eV. The directions are compared by their free energies at that smearing. The PAW data and the cutoff, of 528 eV, are the defaults of the DFT code.", "The remaining notes are on the crystal's structure and ground state.", "Without a U, the gap in r²SCAN of a compound with moments on an open d shell can be several times too narrow."]}, "run_times": {"this_property": ["r²SCAN single point (20 atoms, 30 k-points, spin-polarised): 26 s on 8 vCPUs (Intel Xeon).", "NumPy and SciPy, dipolar sum over the spin density: 12 s on 8 vCPUs (Intel Xeon).", "r²SCAN single point with force-theorem magnetic anisotropy, continued from the converged state, 2 runs (20 atoms, 30 k-points, spin-polarised): 96 s and 6.2 min (240-point k-mesh for the non-self-consistent bands) on 8 vCPUs (Intel Xeon).", "Together these used 68 vCPU-minutes."]}}